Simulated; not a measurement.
{"formula": "Rb3Er3PuS8", "space_group": "R-3m", "property": "magnetic ground state among collinear orders", "method": {"name": "r²SCAN+rVV10", "program": "our DFT code", "known_error": "On compounds of Ce, Yb and the actinides in our tests, it told rightly whether a magnet has a net moment or is an antiferromagnet in 29 of 41, and gave moments to 30 of 43 that have no magnetic order."}, "notes": ["The moments are spins alone, and a site's is that within a sphere whose radius is about 0.4 of its atom's shortest bond.", "A label such as S2 counts that element's sites, in the structure's order.", "Er is calculated as trivalent, with its 4f electrons held in the core, so their moment and levels are left out. Its PAW file is pslibrary's, regenerated with an added f projector that was set by agreement with VASP.", "A partly filled 5f shell has several states in r²SCAN, and a calculation can end in one that is up to 0.1 eV per atom above the lowest, with another gap and another ranking of the magnetic orders.", "The moments on plutonium are the spins alone, without the orbital moment, which opposes the spin and is usually as large or larger. The real moments on plutonium, and their order, may be quite different, or they may vanish.", "r²SCAN puts the filled 5f levels of plutonium too high and the empty ones too low, so the real gap may be much wider than r²SCAN's."], "caution": "Some of these results are doubtful; see the notes after them.", "structure": {"cell": {"a": 7.945, "c": 23.112}, "sites": [["Rb", "9d", 0.5, 0, 0.5], ["Er", "9e", 0.5, 0, 0], ["Pu", "3a", 0, 0, 0], ["S", "6c", 0, 0, 0.2699], ["S", "18h", 0.1658, 0.8342, 0.0627]], "relaxed_in": "r²SCAN+rVV10", "starting_structure": "a calculated one from the Alexandria database"}, "values": {"magnetic_order_without_4f_moments": "ferromagnetic", "kind_of_order_is_decided_in_this_method": false, "net_moment_without_4f_moments_μB_per_formula_unit": 4.0, "magnetisation_without_4f_moments_T": 0.11, "site_moments_without_4f_moments_μB": {"Pu": 4.0, "S2": -0.04}, "list_of_orders_from_another_structure_or_filling": [{"order": "spins opposed in 2/3 of the Pu–Pu pairs at 7.97 Å and 1/3 at 8.94 Å", "energy_meV_per_magnetic_atom": -95}, {"order": "spins opposed in 2/3 of the Pu–Pu pairs at 7.97 Å and 2/3 at 8.94 Å", "energy_meV_per_magnetic_atom": -95}, {"order": "spins opposed in none of the Pu–Pu pairs at 7.97 Å and all at 8.94 Å", "energy_meV_per_magnetic_atom": -0.2}, {"order": "parallel spins", "energy_meV_per_magnetic_atom": 0}]}, "ground_state": {"method": "r²SCAN+rVV10", "program": "our DFT code", "energy_above_hull_meV_per_atom": 15}, "notes_on_the_results": {"notes": ["By their coarse meshes of k-points, the list's energies can be several meV off.", "The magnetic order is undecided, since the lowest states are too close to rank with confidence. One of them has opposed spins and no net moment, and the values are for another.", "This is the lowest state found from four collinear starts. The list's distances and energies, per Pu, are from rougher runs with fewer k-points, on the structure to which parallel spins first relaxed. With the two compared states relaxed and with the full k-points, the best other state lies 0.4 meV per Pu higher. The gap depends on the order: in r²SCAN+rVV10 and on the same k-points, another state, with opposed spins and no net moment, has a gap that is 0.15 eV wider.", "Parallel spins gain 106 meV per Pu by a distortion that changes the crystal's symmetry, to which an opposed order led, and the comparison allows for that. Much of that gain may come from another filling of the f orbitals, and not from the atoms' moves.", "The list is from before parallel spins gained 106 meV per Pu, so its differences hold much of that gain, and aren't couplings of the spins.", "A further run with spin–orbit coupling gave no result, since in it the electrons did not reach self-consistency."]}}